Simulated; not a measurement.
{"formula": "CuAu2", "space_group": "I4/mmm", "property": "electric field gradients and quadrupole couplings", "method": {"name": "r²SCAN", "program": "dft", "known_error": "These runs use's own PAW data, which differ from the ground state's."}, "notes": ["The gradients are for atoms at rest. Vzz is the tensor's principal value of largest size. A coupling is the size of eQVzz/h, for the isotope's tabulated quadrupole moment Q (Stone, IAEA, INDC(NDS)-0833, 2021).", "Spin–orbit coupling is left out, which can move the gradients at and beside Au. In our tests it moved some heavy elements' by next to nothing, and Bi's in Bi₂Se₃ by over half."], "caution": "Some of these results are doubtful; see the notes after them.", "structure": {"cell": {"a": 2.853, "c": 11.478}, "sites": [["Cu", "2a", 0, 0, 0], ["Au", "4e", 0, 0, 0.3457]], "relaxed_in": "r²SCAN", "starting_structure": "a calculated one from the Alexandria database"}, "values": {"sites": {"Cu": {"Vzz_1e21_V_per_m2": -0.7, "asymmetry": 0.0, "isotope": "63Cu", "quadrupole_coupling_size_MHz": 3.75, "highest_NQR_line_MHz": 1.87}, "Au": {"Vzz_1e21_V_per_m2": 4.22, "asymmetry": 0.0, "Vzz_axis": "along c", "isotope": "197Au", "quadrupole_coupling_size_MHz": 55.8, "highest_NQR_line_MHz": 27.9}}}, "ground_state": {"method": "r²SCAN", "program": "dft", "energy_above_hull_meV_per_atom": 0, "magnetic_order": "none"}, "notes_on_the_results": {"notes": ["By Löwdin's projections in the DFT code, Au's d orbitals hold 9.77 electrons, and dxy + dx²−y² − (dxz + dyz)/2 − dz² is −0.01, with z along the axis of Vzz. These counts move charge from anions to cations, so they compare only between sites with like neighbours, and to about 0.03 electron. A positive imbalance makes Vzz more positive, but uneven p orbitals, which aren't counted, often outweigh it.", "The gradient at Au is less sure than the known error says. Those of linear gold(I) were 11 to 38% too small, and those of square-planar gold(III) up to 1.9 mm/s off, most of all where the measured one is near zero.", "At Cu, a coarser mesh of k-points may change the gradient by up to a quarter, or by 0.04 × 10²¹ V/m² where it is small.", "The remaining notes are on the crystal's structure and ground state.", "The crystal's relaxation began in space group C2/m with 6 atoms in the primitive cell, and ended within 0.03 Å of the higher symmetry of space group I4/mmm."]}, "run_times": {"this_property": ["r²SCAN single point with electric field gradients (3 atoms, 21,952 k-points): 31 s on 4 vCPUs (AMD EPYC).", "r²SCAN single point with electric field gradients on a coarser k-mesh as a check (3 atoms, 8,000 k-points): 26 s on 4 vCPUs (Intel Xeon).", "r²SCAN single point (3 atoms, 4,608 k-points): 19 s on 4 vCPUs (AMD EPYC).", "Together these used 5.1 vCPU-minutes."]}}